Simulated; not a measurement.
{"formula": "KLi2PSe4", "space_group": "I-42m", "property": "spin–orbit splittings at the band edges", "method": {"name": "r²SCAN with spin–orbit coupling", "program": "dft", "known_error": "In our tests on 11 semiconductors with no atom heavier than tellurium, r²SCAN's split-off energies were typically 5% under the measured ones (in Carrier and Wei, arXiv:cond-mat/0403409), while its gaps are usually too narrow, and its spin splittings have had only one test against measurement (Sakano et al., arXiv:1205.3005)."}, "notes": ["The bands, and so the gap, were made self-consistent with spin–orbit coupling, with no atom moved.", "Coordinates of k are in the reciprocal axes of the conventional cell.", "The remaining notes are on the crystal's structure and ground state.", "The gap in r²SCAN+rVV10 is typically 20 to 30% too narrow, by our tests."], "values": {"r²SCAN_gap_without_the_coupling_eV": 1.74, "r²SCAN_gap_with_the_coupling_eV": 1.69, "valence_top_at": "near k = (0.02, 0.01, 0.99)", "conduction_bottom_at": "zone-boundary point k = (0, 0, 1)", "valence_split_off_energy_eV": 0.21, "valence_spin_splitting_meV": 10, "valence_spin_splitting_coefficient_α_eV_Å": 0.23, "conduction_spin_splitting_meV": 0, "conduction_spin_splitting_coefficient_α_eV_Å": "under 0.05"}, "structure": {"cell": {"a": 6.828, "c": 8.338}, "sites": [["K", "2a", 0, 0, 0], ["Li", "4d", 0, 0.5, 0.25], ["P", "2b", 0, 0, 0.5], ["Se", "8i", 0.1886, 0.1886, 0.3496]], "relaxed_in": "r²SCAN+rVV10", "starting_structure": "a calculated one from the Alexandria database"}, "ground_state": {"method": "r²SCAN+rVV10", "program": "dft", "energy_above_hull_meV_per_atom": 0, "magnetic_order": "none"}, "notes_on_the_results": {"notes": ["Without the coupling, the valence edge at the zone-boundary point k = (0, 0, 1) has three levels within 75 meV. With it, the second pair of levels there lies 65 meV lower than the first, and the third 249 meV lower. That fits one threefold level which the crystal field has split, with a split-off energy of 209 meV, though the levels' orbitals weren't examined.", "Without the coupling, the conduction edge isn't a threefold level that lies clear of the other bands, so it gets no split-off energy.", "Spins at the valence edge: the band's two branches lie 9.6 meV apart. The edge lies 0.023 Å⁻¹ from the zone-boundary point k = (0, 0, 1), where time reversal makes them meet, and 2.9 meV higher than the band there. Near that point they part by 2αk, with a linear coefficient α of 0.23 eV Å across [0 0 1] and next to nothing along it. The spins turn the opposite way to k as k goes round the point, in Dresselhaus's pattern. Their component along any one axis makes up at most 50% of their squared length, with each direction of k weighted by its splitting squared. Rashba's pattern makes up 0% of the spins' squared length, with the same weights.", "Spins at the conduction edge: the band's two branches lie within 1 meV of each other. Near the zone-boundary point k = (0, 0, 1) they have no splitting that is linear in k, or one with a coefficient under 0.05 eV Å. The fit gives about 0.019, which is too small to be resolved here."]}, "run_times": {"this_property": ["r²SCAN single point, 2 runs (8 atoms): 4 s (75 k-points) and 7 s (192 k-points) on 4 vCPUs (AMD EPYC).", "r²SCAN single point with band energies, 2 runs (8 atoms, 75 k-points): 7 s (bands at 10 k-points) and 12 s (bands at 59 k-points) on 4 vCPUs (AMD EPYC).", "r²SCAN+SOC single point with band energies (8 atoms, 75 k-points, with a search for the band edges over many further k-points): 14 s on 16 vCPUs (AMD EPYC).", "Together these used 5.7 vCPU-minutes."]}}